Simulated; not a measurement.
{"formula": "Ca2ZnSb2", "space_group": "Pnma", "property": "orbital make-up of the electronic states", "method": {"name": "r²SCAN+rVV10, with Löwdin's projections of the states", "program": "our DFT code", "known_error": "In our tests on 61 crystals, our DFT code and VASP agreed within 0.05 eV on a centre and 1 point on a share nine times in ten, but another choice of orbitals often changes a share by 10 to 60% of itself, and typically moves a centre by 0.1 eV, or by 0.3 for an early metal's d and 0.7 for a metal's p."}, "notes": ["Our DFT code projects the states on free atoms' orbitals, made orthogonal by Löwdin's method, and our own script averages over energy, so counts and shares are approximate.", "A shell's centre is the mean energy of the middle 80% of its filled states, over all its element's atoms, and its marks are the means around their 10% and 90% points. Its count includes its share of the bonds, so a formally empty shell has one too.", "In our tests against measurement (in arXiv:1505.05245 and arXiv:2007.11150), r²SCAN put the d states of Zn and Cd 1.6 to 3.2 eV too high.", "Energies are from the valence-band top, and states are counted down to −17 eV. A shell may have gaps between its marks, so its centre is a mean and needn't be a level. Weight in a distant band can pull a mark far out, and the centre too.", "The shares of the highest filled and the lowest empty state are means over any states that are degenerate with them. Those within 0.3 eV can differ, since a flatter band nearby can outweigh that state.", "The rest of the states lies in shells that aren't named, such as most elements' outer s, or in no orbital, as between the atoms. Most metals' empty p shells aren't projected on, so their neighbours' counts and shares take in part of that weight.", "The empty d shell of Ca is projected on for the shares, and not for the counts.", "The d shell of Ca is wide enough to take in part of the neighbours' states, so its weight in the filled states can be too high.", "These states are calculated without spin–orbit coupling, which would split Sb 5p.", "The remaining notes are on the crystal's structure and ground state.", "With spin–orbit coupling a gap in r²SCAN+rVV10 is usually too narrow, so it needn't be nearer the real one than the gap without."], "caution": "The crystal's structure or ground state is in some doubt; see the notes after the results.", "values": {"filled_shells": {"Zn 3d": {"electrons_per_atom": 10.0, "centre_eV": -7.65, "lower_mark_eV": -7.8, "upper_mark_eV": -7.5}, "Sb 5s": {"electrons_per_atom": 1.8, "centre_eV": -9.39, "lower_mark_eV": -10.1, "upper_mark_eV": -6.3}, "Sb 5p": {"electrons_per_atom": 4.8, "centre_eV": -2.32, "lower_mark_eV": -4.4, "upper_mark_eV": -1.1}}, "shares_within_0.3_eV_of_the_valence_band_top_percent": {"Sb 5p": 83, "Ca 3d": 12, "Zn 3d": 1, "the rest": 3}, "shares_within_0.3_eV_of_the_conduction_band_bottom_percent": {"Ca 3d": 59, "Sb 5p": 13, "Sb 5s": 1, "the rest": 26}, "shares_of_the_highest_filled_state_percent": {"Sb 5p": 81, "Ca 3d": 13, "Zn 3d": 1, "the rest": 5}, "shares_of_the_lowest_empty_state_percent": {"Ca 3d": 56, "Sb 5p": 17, "Sb 5s": 1, "the rest": 25}}, "structure": {"cell": {"a": 7.188, "b": 4.522, "c": 17.019}, "sites": [["Ca", "4c", 0.019, 0.25, 0.232], ["Ca", "4c", 0.2275, 0.25, 0.4513], ["Zn", "4c", 0.1419, 0.25, 0.6582], ["Sb", "4c", 0.2605, 0.25, 0.8178], ["Sb", "4c", 0.2608, 0.25, 0.0813]], "relaxed_in": "r²SCAN+rVV10", "starting_structure": "a guess, made by putting other elements into another crystal's structure, and relaxing or resizing it with learned potentials"}, "ground_state": {"method": "r²SCAN+rVV10", "program": "our DFT code", "energy_above_hull_meV_per_atom": 0, "magnetic_order": "none"}, "notes_on_the_results": {"notes": ["The remaining notes are on the crystal's structure and ground state.", "In r²SCAN+rVV10, a gap as narrow as this crystal's is often half the real one, or less."]}, "run_times": {"this_property": ["Our DFT code, r²SCAN+rVV10 single point with density of states, 2 runs (20 atoms, 84 k-points, 384-point k-mesh for the density of states): 72 to 83 s each on 16 vCPUs (AMD EPYC).", "Of these, the runs added for the analysis of the shells (methods run: r²SCAN+rVV10) used 22 vCPU-minutes.", "Of these, the runs added for the analysis of the band edges (methods run: r²SCAN+rVV10) used 19 vCPU-minutes.", "A calculation may also rest on runs that weren't added for it."]}}